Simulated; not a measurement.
{"formula": "YAu2Zn2", "space_group": "I4/mmm", "property": "orbital make-up of the electronic states", "method": {"name": "r²SCAN, with Löwdin's projections of the states", "program": "our DFT code", "known_error": "In our tests on 61 crystals, our DFT code and VASP agreed within 0.05 eV on a centre and 1 point on a share nine times in ten, but another choice of orbitals often changes a share by 10 to 60% of itself, and typically moves a centre by 0.1 eV, or by 0.3 for an early metal's d and 0.7 for a metal's p."}, "notes": ["Our DFT code projects the states on free atoms' orbitals, made orthogonal by Löwdin's method, and our own script averages over energy, so counts and shares are approximate.", "A shell's centre is the mean energy of the middle 80% of its filled states, over all its element's atoms, and its marks are the means around their 10% and 90% points. Its count includes its share of the bonds, so a formally empty shell has one too.", "In our tests against measurement (in arXiv:1505.05245 and arXiv:2007.11150), r²SCAN put the d states of Zn and Cd 1.6 to 3.2 eV too high.", "Energies are from the Fermi level, and states are counted down to −12 eV, or −17 for Y 4d and Zn 3d. A shell may have gaps between its marks, so its centre is a mean and needn't be a level. Weight in a distant band can pull a mark far out, and the centre too.", "Densities of states are of both spins, and are converged to about 5%, except beside narrow peaks and in dips. Those at the Fermi level are averaged over about 0.1 eV, so beside a steep edge they take in its tail.", "The d shell of Y is wide enough to take in part of the neighbours' states, so its weight in the filled states and at the Fermi level can be too high.", "These states are calculated without spin–orbit coupling, which would split Au 5d."], "caution": "Some of these results are doubtful; see the notes after them.", "structure": {"cell": {"a": 3.898, "c": 12.65}, "sites": [["Y", "2a", 0, 0, 0], ["Au", "4e", 0, 0, 0.3908], ["Zn", "4d", 0, 0.5, 0.25]], "relaxed_in": "r²SCAN", "starting_structure": "a calculated one from the Alexandria database"}, "values": {"filled_shells": {"Y 4d": {"electrons_per_atom": 2.2, "centre_eV": -2.72, "lower_mark_eV": -6.3, "upper_mark_eV": -0.3}, "Au 5d": {"electrons_per_atom": 9.7, "centre_eV": -5.16, "lower_mark_eV": -6.6, "upper_mark_eV": -4.1}, "Zn 3d": {"electrons_per_atom": 10.0, "centre_eV": -7.57, "lower_mark_eV": -8.0, "upper_mark_eV": -6.6}}, "states_at_the_fermi_level_per_eV_per_atom": 0.42, "mean_states_per_eV_per_atom_in_ranges_from_the_fermi_level": {"−1.5 to 0 eV": 0.38, "−0.3 to 0 eV": 0.43, "0 to 0.3 eV": 0.42, "0 to 1.5 eV": 0.44}, "shares_at_the_fermi_level_percent": {"Y 4d": 39, "Au 5d": 6, "Zn 3d": 1, "the rest": 55}, "states_at_the_fermi_level_per_eV_per_atom_of_its_element": {"Y 4d": 0.81, "Au 5d": 0.065, "Zn 3d": 0.006}}, "ground_state": {"method": "r²SCAN", "program": "our DFT code", "energy_above_hull_meV_per_atom": 16, "magnetic_order": "none"}, "notes_on_the_results": {"notes": ["Within 1.5 eV of the Fermi level the density of states, per eV and atom and averaged over about 0.1 eV, is highest (0.54) at +1.40 eV. Within 1.5 eV of the Fermi level it is lowest (0.29) at −1.45 eV.", "The rest of the states lies in shells that aren't named, such as most elements' outer s, or in no orbital, as between the atoms. At the Fermi level it is so large that the named shells are a poor description. Most metals' empty p shells aren't projected on, so their neighbours' counts and shares take in part of that weight."]}, "run_times": {"this_property": ["Our DFT code, r²SCAN single point with density of states (5 atoms, 10×10×10 k-mesh, 18×18×18 k-mesh for the density of states): 14 s on 16 vCPUs (AMD EPYC)."]}}